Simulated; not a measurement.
{"formula": "LaCuAl3", "space_group": "I4mm", "property": "orbital make-up of the electronic states", "method": {"name": "r²SCAN, with Löwdin's projections of the states", "program": "our DFT code", "known_error": "In our tests on 61 crystals, our DFT code and VASP agreed within 0.05 eV on a centre and 1 point on a share nine times in ten, but another choice of orbitals often changes a share by 10 to 60% of itself, and typically moves a centre by 0.1 eV, or by 0.3 for an early metal's d and 0.7 for a metal's p."}, "notes": ["Our DFT code projects the states on free atoms' orbitals, made orthogonal by Löwdin's method, and our own script averages over energy, so counts and shares are approximate.", "A shell's centre is the mean energy of the middle 80% of its filled states, over all its element's atoms, and its marks are the means around their 10% and 90% points. Its count includes its share of the bonds, so a formally empty shell has one too.", "Energies are from the Fermi level, and states are counted down to −12 eV, or −17 for La 5d and Al 3p. A shell may have gaps between its marks, so its centre is a mean and needn't be a level. Weight in a distant band can pull a mark far out, and the centre too.", "Densities of states are of both spins, and are converged to about 5%, except beside narrow peaks and in dips. Those at the Fermi level are averaged over about 0.1 eV, so beside a steep edge they take in its tail.", "The rest of the states lies in shells that aren't named, such as most elements' outer s, or in no orbital, as between the atoms. Most metals' empty p shells aren't projected on, so their neighbours' counts and shares take in part of that weight.", "The d shell of La is wide enough to take in part of the neighbours' states, so its weight in the filled states and at the Fermi level can be too high.", "The f shell of La is empty in the free atom, so its count is mixed in from other states, and its weight in the filled states and at the Fermi level depends much on the projection."], "values": {"filled_shells": {"La 5d": {"electrons_per_atom": 2.4, "centre_eV": -2.07, "lower_mark_eV": -5.8, "upper_mark_eV": -0.4}, "La 4f": {"electrons_per_atom": 0.1, "centre_eV": -1.65, "lower_mark_eV": -4.4, "upper_mark_eV": -0.2}, "Cu 3d": {"electrons_per_atom": 9.7, "centre_eV": -3.56, "lower_mark_eV": -4.1, "upper_mark_eV": -2.8}, "Al 3p": {"electrons_per_atom": 2.2, "centre_eV": -2.92, "lower_mark_eV": -7.6, "upper_mark_eV": -0.7}}, "states_at_the_fermi_level_per_eV_per_atom": 0.27, "mean_states_per_eV_per_atom_in_ranges_from_the_fermi_level": {"−1.5 to 0 eV": 0.55, "−0.3 to 0 eV": 0.34, "0 to 0.3 eV": 0.22, "0 to 1.5 eV": 0.34}, "shares_at_the_fermi_level_percent": {"Al 3p": 42, "La 5d": 37, "Cu 3d": 4, "La 4f": 4, "the rest": 12}, "states_at_the_fermi_level_per_eV_per_atom_of_its_element": {"La 5d": 0.51, "La 4f": 0.054, "Cu 3d": 0.06, "Al 3p": 0.19}}, "structure": {"cell": {"a": 4.28, "c": 10.696}, "sites": [["La", "2a", 0, 0, 0], ["Cu", "2a", 0, 0, 0.3659], ["Al", "2a", 0, 0, 0.5937], ["Al", "4b", 0, 0.5, 0.2499]], "relaxed_in": "r²SCAN", "starting_structure": "a calculated one from the Materials Project"}, "ground_state": {"method": "r²SCAN", "program": "our DFT code", "energy_above_hull_meV_per_atom": 0, "magnetic_order": "none"}, "notes_on_the_results": {"notes": ["Within 1.5 eV of the Fermi level the density of states, per eV and atom and averaged over about 0.1 eV, is highest (0.78) at −1.15 eV. It stays above half of that from −2.58 to −0.33 eV. Within 1.5 eV of the Fermi level it is lowest (0.18) at +0.45 eV."]}, "run_times": {"this_property": ["Our DFT code, r²SCAN single point with density of states (5 atoms, 9×9×9 k-mesh, 17×17×17 k-mesh for the density of states): 26 s on 4 vCPUs (AMD EPYC)."]}}